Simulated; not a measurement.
{"formula": "C28H24N6NiO4S4", "space_group": "P-1", "property": "effective masses", "method": {"name": "r²SCAN+rVV10 without spin–orbit coupling or phonons, as the bare bands' conductivity masses, averaged over each edge's carriers at 300 K", "program": "The DFT code and BoltzTraP2 26.3.1"}, "notes": ["A carrier's mass is the harmonic mean over directions.", "The distance to the next band is the least at one k-point, among the states within 0.1 eV of the edge.", "Values are capped at 50 mₑ. A heavier mass is only rough, and the interpolation's noise can make it far too light.", "Coordinates of k are in the reciprocal axes of the conventional cell."], "caution": "Some of these results are doubtful; see the notes after them.", "structure": {"cell": {"a": 8.477, "b": 9.085, "c": 9.691, "alpha": 81.33, "beta": 76.86, "gamma": 84.75}, "sites": [["N", "2i", 0.0267, 0.5415, 0.6739], ["N", "2i", 0.2758, 0.0872, 0.6482], ["N", "2i", 0.3189, 0.4389, 0.9712], ["H", "2i", 0.0464, 0.0693, 0.6062], ["H", "2i", 0.1159, 0.2535, 0.5778], ["H", "2i", 0.2091, 0.6933, 0.2504], ["H", "2i", 0.1259, 0.5772, 0.3698], ["H", "2i", 0.1978, 0.1267, 0.4531], ["H", "2i", 0.2068, 0.7763, 0.4393], ["H", "2i", 0.2395, 0.29, 0.7229], ["H", "2i", 0.3624, 0.2597, 0.1875], ["H", "2i", 0.3825, 0.6174, 0.5159], ["H", "2i", 0.4025, 1.0148, 0.1237], ["H", "2i", 0.4176, 0.4475, 0.3293], ["H", "2i", 0.4447, 0.2369, 0.871], ["Ni", "1a", 0, 0, 0], ["C", "2i", 0.0341, 0.6189, 0.757], ["C", "2i", 0.0455, 0.7173, 0.8528], ["C", "2i", 0.1498, 0.6865, 0.9448], ["C", "2i", 0.15, 0.1374, 0.565], ["C", "2i", 0.2428, 0.5509, 0.9575], ["C", "2i", 0.3089, 0.1839, 0.7272], ["C", "2i", 0.323, 0.8366, 0.5682], ["C", "2i", 0.3544, 0.9462, 0.6479], ["C", "2i", 0.4091, 0.6988, 0.5771], ["C", "2i", 0.4252, 0.1525, 0.81], ["C", "2i", 0.4469, 0.2339, 0.2577], ["C", "2i", 0.4785, 0.3372, 0.336], ["C", "2i", 0.4725, 0.9084, 0.7341], ["C", "2i", 0.4937, 0.9847, 0.187], ["O", "2i", 0.2138, 0.6451, 0.3468], ["O", "2i", 0.2113, 0.8652, 0.4887], ["S", "2i", 0.0715, 0.1165, 0.1521], ["S", "2i", 0.1694, 0.8205, 0.0486]], "relaxed_in": "r²SCAN+rVV10", "starting_structure": "a measured one from the Crystallography Open Database"}, "values": {"electron_mass_mₑ": 7.3, "electron_masses_by_direction_mₑ": {"at 20° from c": 3.9, "at 20° from the normal to the ac plane": 6.8, "normal to the bc plane": "over 50"}, "electron_density_of_states_mass_mₑ": 7.1, "effective_density_of_conduction_states_at_300_K_per_cm3": 4.7e+20, "conduction_bottom_at": "zone-boundary point k = (0.5, 0, 0.5)", "distance_to_the_next_conduction_band_eV": 0.02, "hole_mass_mₑ": 7.1, "hole_masses_by_direction_mₑ": {"along b": 2.4, "at 10° from c": "over 50", "at 5° from the normal to the bc plane": "over 50"}, "hole_density_of_states_mass_mₑ": 9.0, "effective_density_of_valence_states_at_300_K_per_cm3": 6.7e+20, "valence_top_at": "zone-boundary point k = (0, 0.5, 0)", "distance_to_the_next_valence_band_eV": 0.82}, "ground_state": {"method": "r²SCAN+rVV10", "program": "dft", "energy_above_hull_meV_per_atom": 255, "magnetic_order": "none"}, "notes_on_the_results": {"notes": ["Electrons, whose edge lies at the zone-boundary point k = (0.5, 0, 0.5): 3.89 mₑ at 20° from c, 6.78 at 20° from the normal to the ac plane and 110 normal to the bc plane, with a harmonic mean of 7.25. Their density-of-states mass, with all bands and valleys, is 7.08 mₑ. At the edge's own wavevector, the next band lies 0.22 eV higher. Among the states within 0.1 eV of the edge, that vertical distance falls to about 0.02 eV.", "Holes, whose edge lies at the zone-boundary point k = (0, 0.5, 0): 2.41 mₑ along b, 210 at 10° from c and 440 at 5° from the normal to the bc plane, with a harmonic mean of 7.11. Their density-of-states mass, with all bands and valleys, is 8.96 mₑ. At the edge's own wavevector, the next band lies 0.92 eV lower. Among the states within 0.1 eV of the edge, that vertical distance falls to about 0.82 eV.", "The gap of these bands, 0.89 eV, is well under HSE06's with spin–orbit coupling, 1.74, so their edges may be other states than the real ones, or have other shapes.", "The remaining notes are on the crystal's structure and ground state.", "Its volume ends 6% smaller than in the measured structure from which it began. The calculation leaves out thermal and zero-point expansion.", "In our tests on crystals of molecules, so narrow a gap in r²SCAN+rVV10 was typically 40 to 50% narrower than HSE06's."], "on_the_method": {"known_error": "We have no test on crystals of molecules or on bands as narrow as its electrons' and holes', whose masses depend strongly on the functional, and whose real carriers often hop as small polarons."}}, "run_times": {"this_property": ["r²SCAN+rVV10 single point with band energies, 6 runs (67 atoms, 36 k-points): from 13 s (bands at 1 k-point) to 67 s (bands at 42 k-points) on 16 vCPUs, summing to 4.6 min.", "BoltzTraP2, band interpolation and Boltzmann transport (67 atoms, 4 bands, 348 irreducible k-points): 4 s on 4 vCPUs (AMD EPYC).", "Together these used 74 vCPU-minutes."]}}